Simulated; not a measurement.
{"formula": "SrAuScTe3", "space_group": "Pnma", "property": "Bader charges", "method": {"name": "r²SCAN+rVV10, with Bader's analysis of the density", "program": "our DFT code", "known_error": "In our tests on over 100 crystals, our DFT code's and VASP's mean charges of an element differed by 0.01 e in the median, and by about 0.3 e at most, in perchlorates, where our DFT code's match a calculation with all the electrons."}, "notes": ["Sites are numbered by element in the order of the structure's list, and are given only where an element's atoms differ by 0.05 e or more.", "A Bader charge is not an oxidation state: in a salt it's usually smaller, and in an alloy it also counts how the atoms share the space.", "Our own script averages the atoms' charges, and gives any maximum of the density on a bond between two like atoms of a non-metal or metalloid to those atoms.", "The values leave out spin–orbit coupling.", "The remaining notes are on the crystal's structure and ground state.", "Without spin–orbit coupling, a narrow gap in r²SCAN+rVV10 of a compound of Sb, Te, Hg or Tl can be too wide as well as too narrow.", "With spin–orbit coupling a gap in r²SCAN+rVV10 is usually too narrow, so it needn't be nearer the real one than the gap without."], "caution": "The crystal's structure or ground state is in some doubt; see the notes after the results.", "structure": {"cell": {"a": 14.193, "b": 4.269, "c": 11.351}, "sites": [["Sr", "4c", 0.2176, 0.25, 0.0547], ["Au", "4c", 0.4925, 0.25, 0.5879], ["Sc", "4c", 0.0105, 0.25, 0.3293], ["Te", "4c", 0.1039, 0.25, 0.5621], ["Te", "4c", 0.3556, 0.25, 0.762], ["Te", "4c", 0.3805, 0.25, 0.3663]], "relaxed_in": "r²SCAN+rVV10", "starting_structure": "a calculated one from the Open Quantum Materials Database"}, "values": {"mean_charges_e": {"Sr": 1.47, "Au": -0.37, "Sc": 1.7, "Te": -0.94}, "charges_of_unlike_sites_e": {"Te1": -1.23, "Te2": -0.98, "Te3": -0.6}, "mean_basin_volumes_Å3": {"Sr": 19.8, "Au": 23.6, "Sc": 11.8, "Te": 38.9}}, "ground_state": {"method": "r²SCAN+rVV10", "program": "our DFT code", "energy_above_hull_meV_per_atom": 21, "magnetic_order": "none"}, "notes_on_the_results": {"notes": ["The remaining notes are on the crystal's structure and ground state.", "The ground state's band edges weren't searched for again with spin–orbit coupling, so its gap with that may be too wide."]}, "run_times": {"this_property": ["Our DFT code, r²SCAN+rVV10 single point with Bader charges (24 atoms, 56 k-points): 29 s on 16 vCPUs (AMD EPYC)."]}}